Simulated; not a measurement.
{"material": "YB₂ on SiGe(001)", "family": "metallic compounds on silicon and germanium", "design": {"semiconductor": "SiGe", "face": "(001)", "contact": "YB2"}, "name": "YB₂ on SiGe(001)", "semiconductor": "SiGe", "semiconductor_face": "(001)", "contact": "YB2", "contact_structure": "relaxed from COD 1510853", "contact_space_group": "P6/mmm", "spin": "none, so any magnetic order is left out", "terminating_element": null, "segregated_element": null, "method": "Periodic cells of alternating semiconductor and contact, each with two interfaces and its own orientation of the contact, which takes the strain. The learned potential PET-MAD chose each cell's endings and arrangement. Our DFT code then relaxed all but the semiconductor's middle in r²SCAN (PAW, 480 eV). A barrier joins r²SCAN's Fermi level to the bulk's HSE06 band edges through the electrostatic potential in that middle, with spin–orbit coupling in the valence edge. It and the interface energy are means of the cell's two interfaces. The interface energy is against the bulk semiconductor and the strained contact, whose strain energy is the learned potential's, at the chemical potentials given, which are in the middle of any range that is left free, and against the pure element for any added atoms. That with no reservoir has each cell at the potentials that favour it least, of those that the two crystals allow. A relaxation has settled once its forces are under 0.12 eV/Å and the next step promises under 0.03 eV, or once they are under 0.35 eV/Å and two steps have gained under 0.03 eV.", "check_against_measurements": {"summary": "This method failed its comparison with measurements on such contacts. Against published barriers of 12 compound contacts on Si and Ge, half of them sputtered nitrides and most with one reading, it was 0.30 eV off (root mean square). The difference between two contacts was 0.36 eV off, which is worse than the 0.26 eV of predicting none, and had the right sign in only 7 of 18 pairs that differ by 0.2 eV or more. Three of the nitrides, including the worst miss, had an amorphous layer at the interface, which the calculation lacks, but it fails without them too. SiGe and interface energies are unchecked. So these values are this method's, and aren't known to be a real contact's.", "properties": {}}, "notes": ["every interface is clean and at 0 K; the search lets the outer 3 to 4 Å of each crystal mix, which for a reactive metal can take up most or all of the contact, as that may be only 11 Å thick", "the search is short and can miss the lowest arrangement, and the barriers have no image lowering or band bending", "the k-mesh is shifted to leave out the zone's centre, so states at a band's very edge aren't sampled; a negative barrier means that the Fermi level lies in the band, and its size is rough", "VASP supplied the band edges' small steps from the k-mesh to the true extrema, and the spin–orbit shift", "SiGe is an ordered crystal, which stands for the alloy with equal parts"], "caution": "Some of these results are doubtful; see the notes after them.", "electron_barrier_eV": 0.46, "hole_barrier_eV": 0.57, "hse06_band_gap_eV": 1.03, "interface_energy_J_per_m2": 0.75, "interface_energy_with_no_reservoir_J_per_m2": 1.6, "values_are": "means over the cells", "cells_without_a_result": 0, "barrier_standard_error_eV": 0.18, "barrier_standard_error_is": "from the difference between a cell's two interfaces", "chemical_potentials_against_the_elements_eV": {"Si": 0.01, "Ge": 0.01, "Y": -0.97, "B": -0.48}, "cells": [{"contact_face": "(0001)", "contact_strains_percent": [0.8, -3.0], "area_angstrom2": 46.1, "formula": "B30Ge28Si24Y21", "electron_barrier_eV": 0.36, "hole_barrier_eV": 0.67, "interface_energy_J_per_m2": 0.79, "rough_electron_barriers_at_the_semiconductors_upper_and_lower_faces_from_the_field_in_its_middle_eV": [0.7, 0.03], "k_mesh": [6, 4, 1], "largest_force_eV_per_angstrom": 0.073, "relaxation_settled": true, "thickest_mixed_layer_angstrom": 1.0, "contact_atoms": 51, "contact_atoms_over_3.6_angstrom_from_the_semiconductors": 40, "structure_from_the_learned_potential": {"lattice_angstrom": [[3.921, 3.921, 0.0], [-7.841, 3.921, 0.0], [1.047, 1.161, 39.01]], "species": ["B", "B", "B", "B", "B", "B", "B", "B", "B", "B", "Y", "Y", "Y", "Y", "Y", "Ge", "Ge", "Ge", "Ge", "Y", "Si", "Si", "Si", "Ge", "Ge", "Ge", "Si", "Si", "Si", "Ge", "Ge", "Ge", "Si", "Si", "Si", "Ge", "Ge", "Ge", "Si", "Si", "Si", "Ge", "Ge", "Ge", "Si", "Si", "Si", "Ge", "Ge", "Ge", "Si", "Si", "Si", "Ge", "Ge", "Ge", "Si", "Si", "Si", "Ge", "Ge", "Ge", "Si", "Si", "Si", "Ge", "Ge", "Ge", "Y", "Y", "Y", "Y", "Y", "B", "B", "B", "B", "B", "B", "B", "B", "B", "B", "Y", "Y", "Y", "Y", "Y", "B", "B", "B", "B", "B", "B", "B", "B", "B", "B", "Y", "Y", "Y", "Y", "Y"], "cartesian_positions_angstrom": [[-3.252, 3.646, -15.256], [-1.972, 4.947, -15.248], [-5.172, 4.18, -15.239], [-2.509, 6.829, -15.232], [-2.754, 1.836, -15.217], [-0.156, 4.444, -15.211], [-5.673, 6.022, -15.202], [-4.347, 7.34, -15.194], [0.356, 2.598, -15.178], [-0.92, 1.315, -15.175], [-3.815, 5.455, -13.493], [-4.573, 2.356, -13.406], [1.641, 3.943, -13.348], [-1.475, 3.181, -13.258], [-6.919, 4.685, -13.149], [-2.429, 6.22, -11.168], [-4.928, 6.539, -11.137], [0.224, 5.02, -10.631], [-0.091, 2.371, -10.573], [-3.956, 3.96, -10.086], [-1.915, 1.855, -9.116], [1.806, 2.069, -9.112], [-1.702, 5.737, -8.999], [-5.889, 3.914, -7.691], [-1.993, 3.79, -7.608], [1.979, 3.912, -7.606], [-3.957, 3.932, -6.241], [0.014, -0.006, -6.252], [0.002, 3.918, -6.248], [-3.921, 5.881, -4.852], [0.0, 1.96, -4.852], [-3.921, 1.96, -4.852], [-1.96, 1.96, -3.465], [-1.96, 5.881, -3.465], [1.96, 1.96, -3.465], [-1.96, 3.921, -2.079], [-5.881, 3.921, -2.079], [1.96, 3.921, -2.079], [0.0, 0.0, -0.693], [0.0, 3.921, -0.693], [-3.921, 3.921, -0.693], [0.0, 1.96, 0.693], [-3.921, 1.96, 0.693], [-3.921, 5.881, 0.693], [-1.96, 5.881, 2.079], [1.96, 1.96, 2.079], [-1.96, 1.96, 2.079], [-5.881, 3.921, 3.465], [1.96, 3.921, 3.465], [-1.96, 3.921, 3.465], [0.0, 3.921, 4.852], [-3.921, 3.921, 4.852], [0.0, 0.0, 4.852], [-3.92, 1.96, 6.234], [-3.934, 5.871, 6.248], [0.013, 1.967, 6.248], [-1.964, 5.847, 7.617], [-1.958, 1.99, 7.62], [-5.882, 5.873, 7.675], [1.975, 3.976, 9.008], [-5.899, 3.848, 9.015], [-1.959, 3.92, 9.06], [0.039, 3.937, 10.431], [-3.957, 3.894, 10.432], [-3.928, 7.828, 10.447], [0.533, 1.979, 11.76], [-4.482, 5.838, 11.767], [-3.88, 1.955, 11.84], [-2.715, 6.667, 14.097], [-1.26, 1.147, 14.098], [-0.418, 4.24, 14.103], [-3.568, 3.574, 14.121], [1.933, 1.948, 14.275], [-1.741, 2.969, 15.987], [-2.236, 4.846, 15.989], [-3.043, 1.685, 15.997], [-0.937, 6.126, 15.998], [1.38, 3.78, 16.01], [-4.575, 7.189, 16.013], [0.6, 0.624, 16.013], [0.077, 2.46, 16.016], [-5.361, 4.036, 16.017], [-4.057, 5.356, 16.022], [-2.766, 6.654, 17.966], [-3.552, 3.517, 17.956], [-1.212, 1.163, 17.964], [1.931, 1.949, 17.967], [-0.424, 4.299, 17.955], [-0.947, 6.124, 19.899], [-1.731, 2.986, 19.9], [0.618, 0.636, 19.898], [-4.085, 5.34, 19.901], [1.404, 3.772, 19.9], [-2.239, 4.829, 19.9], [-3.025, 1.692, 19.9], [3.248, 3.26, 19.898], [-5.375, 4.045, 19.899], [0.11, 2.474, 19.901], [-2.776, 6.658, 21.838], [-3.551, 3.516, 21.837], [-1.202, 1.165, 21.856], [1.926, 1.954, 21.844], [-0.41, 4.297, 21.843]]}, "structure_relaxed_in_r2scan": {"lattice_angstrom": [[3.921, 3.921, 0.0], [-7.841, 3.921, 0.0], [1.041, 1.136, 38.991]], "species": ["B", "B", "B", "B", "B", "B", "B", "B", "B", "B", "Y", "Y", "Y", "Y", "Y", "Ge", "Ge", "Ge", "Ge", "Y", "Si", "Si", "Si", "Ge", "Ge", "Ge", "Si", "Si", "Si", "Ge", "Ge", "Ge", "Si", "Si", "Si", "Ge", "Ge", "Ge", "Si", "Si", "Si", "Ge", "Ge", "Ge", "Si", "Si", "Si", "Ge", "Ge", "Ge", "Si", "Si", "Si", "Ge", "Ge", "Ge", "Si", "Si", "Si", "Ge", "Ge", "Ge", "Si", "Si", "Si", "Ge", "Ge", "Ge", "Y", "Y", "Y", "Y", "Y", "B", "B", "B", "B", "B", "B", "B", "B", "B", "B", "Y", "Y", "Y", "Y", "Y", "B", "B", "B", "B", "B", "B", "B", "B", "B", "B", "Y", "Y", "Y", "Y", "Y"], "cartesian_positions_angstrom": [[-3.247, 3.678, -15.215], [-1.965, 4.973, -15.217], [-5.16, 4.207, -15.198], [-2.501, 6.853, -15.189], [-2.748, 1.867, -15.187], [-0.142, 4.472, -15.191], [-5.666, 6.056, -15.192], [-4.348, 7.366, -15.181], [0.367, 2.632, -15.167], [-0.918, 1.348, -15.138], [-3.818, 5.495, -13.481], [-4.573, 2.37, -13.396], [1.643, 3.982, -13.33], [-1.455, 3.222, -13.266], [-6.916, 4.725, -13.19], [-2.438, 6.278, -11.153], [-4.968, 6.531, -11.139], [0.158, 4.961, -10.589], [-0.104, 2.319, -10.576], [-3.957, 3.976, -10.11], [-1.936, 1.83, -9.118], [1.796, 2.041, -9.103], [-1.688, 5.722, -9.0], [-5.862, 3.887, -7.682], [-1.995, 3.772, -7.606], [1.972, 3.891, -7.609], [-3.941, 3.93, -6.227], [0.011, -0.014, -6.253], [0.003, 3.915, -6.239], [-3.921, 5.881, -4.852], [0.0, 1.96, -4.852], [-3.921, 1.96, -4.852], [-1.96, 1.96, -3.465], [-1.96, 5.881, -3.465], [1.96, 1.96, -3.465], [-1.96, 3.921, -2.079], [-5.881, 3.921, -2.079], [1.96, 3.921, -2.079], [0.0, 0.0, -0.693], [0.0, 3.921, -0.693], [-3.921, 3.921, -0.693], [0.0, 1.96, 0.693], [-3.921, 1.96, 0.693], [-3.921, 5.881, 0.693], [-1.96, 5.881, 2.079], [1.96, 1.96, 2.079], [-1.96, 1.96, 2.079], [-5.881, 3.921, 3.465], [1.96, 3.921, 3.465], [-1.96, 3.921, 3.465], [0.0, 3.921, 4.852], [-3.921, 3.921, 4.852], [0.0, 0.0, 4.852], [-3.927, 1.959, 6.228], [-3.938, 5.871, 6.243], [0.008, 1.968, 6.243], [-1.968, 5.836, 7.609], [-1.968, 1.992, 7.607], [-5.887, 5.875, 7.665], [1.962, 3.979, 8.996], [-5.904, 3.849, 8.996], [-1.975, 3.91, 9.056], [0.025, 3.937, 10.414], [-3.976, 3.876, 10.423], [-3.932, 7.83, 10.418], [0.568, 1.969, 11.731], [-4.52, 5.85, 11.732], [-3.972, 1.94, 11.828], [-2.712, 6.66, 14.111], [-1.247, 1.17, 14.111], [-0.4, 4.26, 14.152], [-3.548, 3.573, 14.128], [1.942, 1.954, 14.278], [-1.734, 2.976, 15.986], [-2.226, 4.851, 15.985], [-3.035, 1.698, 15.996], [-0.921, 6.134, 15.994], [1.394, 3.786, 16.0], [-4.568, 7.195, 15.995], [0.607, 0.633, 15.994], [0.086, 2.463, 16.011], [-5.349, 4.039, 15.993], [-4.043, 5.361, 16.005], [-2.756, 6.662, 17.974], [-3.543, 3.524, 17.968], [-1.207, 1.163, 17.975], [1.94, 1.951, 17.975], [-0.419, 4.302, 17.968], [-0.94, 6.127, 19.904], [-1.725, 2.986, 19.893], [0.621, 0.642, 19.897], [-4.079, 5.345, 19.906], [1.405, 3.775, 19.897], [-2.236, 4.836, 19.898], [-3.023, 1.694, 19.902], [3.249, 3.265, 19.896], [-5.37, 4.051, 19.897], [0.111, 2.478, 19.903], [-2.773, 6.661, 21.827], [-3.544, 3.523, 21.832], [-1.199, 1.163, 21.844], [1.934, 1.953, 21.837], [-0.411, 4.297, 21.834]]}}, {"contact_face": "(10-10)", "contact_strains_percent": [5.4, -1.9], "area_angstrom2": 92.2, "formula": "B56Ge54Si51Y36", "electron_barrier_eV": 0.56, "hole_barrier_eV": 0.48, "interface_energy_J_per_m2": 0.71, "rough_electron_barriers_at_the_semiconductors_upper_and_lower_faces_from_the_field_in_its_middle_eV": [0.66, 0.46], "k_mesh": [4, 2, 1], "largest_force_eV_per_angstrom": 0.116, "relaxation_settled": true, "thickest_mixed_layer_angstrom": 1.8, "contact_atoms": 92, "contact_atoms_over_3.6_angstrom_from_the_semiconductors": 60, "structure_from_the_learned_potential": {"lattice_angstrom": [[-7.841, 0.0, 0.0], [-3.921, -11.762, 0.0], [1.753, -0.361, 38.107]], "species": ["Y", "Y", "Y", "Y", "Y", "Y", "Y", "B", "B", "B", "B", "B", "B", "B", "B", "B", "B", "B", "B", "B", "B", "Y", "Y", "Y", "Y", "Y", "Y", "Y", "Ge", "Ge", "Ge", "Ge", "Ge", "Ge", "Si", "Y", "Si", "Si", "Si", "Si", "Si", "Ge", "Ge", "Ge", "Ge", "Ge", "Ge", "Si", "Si", "Si", "Si", "Si", "Si", "Ge", "Ge", "Ge", "Ge", "Ge", "Ge", "Si", "Si", "Si", "Si", "Si", "Si", "Ge", "Ge", "Ge", "Ge", "Ge", "Ge", "Si", "Si", "Si", "Si", "Si", "Si", "Ge", "Ge", "Ge", "Ge", "Ge", "Ge", "Si", "Si", "Si", "Si", "Si", "Si", "Ge", "Ge", "Ge", "Ge", "Ge", "Ge", "Si", "Si", "Si", "Si", "Si", "Si", "Ge", "Ge", "Ge", "Ge", "Ge", "Ge", "Si", "Si", "Si", "Si", "Si", "Si", "Ge", "Ge", "Ge", "Ge", "Ge", "Ge", "Si", "Si", "Si", "Si", "Si", "Si", "Ge", "Ge", "Ge", "Ge", "Ge", "Ge", "Si", "Y", "Si", "Si", "Y", "Y", "Y", "Y", "Y", "Y", "B", "B", "B", "B", "B", "B", "B", "B", "B", "B", "B", "B", "B", "B", "Y", "Y", "Y", "Y", "Y", "Y", "Y", "B", "B", "B", "B", "B", "B", "B", "B", "B", "B", "B", "B", "B", "B", "Y", "Y", "Y", "Y", "Y", "Y", "Y", "B", "B", "B", "B", "B", "B", "B", "B", "B", "B", "B", "B", "B", "B"], "cartesian_positions_angstrom": [[-1.725, -0.431, -17.929], [-7.363, -3.764, -17.918], [-10.69, -10.487, -17.917], [-4.546, -2.117, -17.908], [-7.878, -8.793, -17.904], [-2.315, -5.467, -17.867], [-5.117, -7.152, -17.814], [-8.169, -11.353, -17.036], [-7.662, -6.263, -16.98], [-7.042, -1.264, -16.979], [-4.853, -4.621, -16.928], [-2.046, -2.909, -16.93], [-5.339, -9.735, -16.928], [-10.381, -8.016, -16.889], [-5.65, -0.415, -16.284], [-6.812, -10.5, -16.251], [-6.297, -5.4, -16.144], [-8.466, -2.09, -16.147], [-8.996, -7.126, -16.131], [-3.485, -3.767, -16.106], [-3.926, -8.848, -16.048], [-9.15, -9.761, -15.024], [-3.238, -1.038, -15.01], [-8.764, -4.473, -14.966], [-4.074, -11.539, -14.951], [-5.995, -2.94, -14.87], [-3.642, -6.338, -14.855], [-6.198, -8.625, -14.592], [-6.386, -5.812, -14.022], [-3.359, -3.645, -13.88], [-8.665, -7.096, -13.841], [-3.53, -8.947, -13.704], [-5.791, -0.47, -13.222], [-5.898, -11.25, -12.884], [-7.077, -4.068, -12.168], [-1.667, -2.277, -12.147], [-4.661, -3.896, -11.861], [-4.772, -7.935, -11.863], [-7.306, -7.97, -11.808], [-3.982, -0.021, -11.736], [-11.593, -11.723, -11.706], [-4.062, -5.915, -10.623], [-7.709, -5.888, -10.59], [-3.994, -9.742, -10.388], [-7.906, -9.808, -10.364], [-3.982, -2.009, -10.344], [-7.614, -1.997, -10.267], [-1.969, -5.873, -9.301], [-5.876, -5.894, -9.026], [-9.868, -9.698, -9.022], [-1.906, -2.001, -9.011], [-5.931, -9.851, -8.987], [-5.794, -1.918, -8.819], [-1.952, -4.002, -7.712], [-9.808, -7.735, -7.695], [-5.894, -7.856, -7.628], [-1.979, -0.035, -7.61], [-9.805, -11.65, -7.58], [-5.855, -3.961, -7.577], [-7.862, -7.823, -6.258], [-7.857, -3.938, -6.254], [-3.916, -7.825, -6.261], [-3.878, -3.938, -6.242], [-3.924, 0.008, -6.216], [-0.016, 0.001, -6.227], [-7.841, -5.881, -4.852], [-7.841, -1.96, -4.852], [-3.921, -5.881, -4.852], [-3.921, -1.96, -4.852], [-7.841, -9.802, -4.852], [-3.921, -9.802, -4.852], [-5.881, -9.802, -3.465], [-5.881, -5.881, -3.465], [-9.802, -9.802, -3.465], [-1.96, -5.881, -3.465], [-1.96, -1.96, -3.465], [-5.881, -1.96, -3.465], [-5.881, -7.841, -2.079], [-5.881, -3.921, -2.079], [-9.802, -7.841, -2.079], [-1.96, -3.921, -2.079], [-5.881, -11.762, -2.079], [-9.802, -11.762, -2.079], [-3.921, -11.762, -0.693], [-3.921, -7.841, -0.693], [-7.841, -11.762, -0.693], [-7.841, -7.841, -0.693], [-7.841, -3.921, -0.693], [-3.921, -3.921, -0.693], [-3.921, -9.802, 0.693], [-3.921, -5.881, 0.693], [-7.841, -9.802, 0.693], [-7.841, -5.881, 0.693], [-7.841, -1.96, 0.693], [-3.921, -1.96, 0.693], [-5.881, -1.96, 2.079], [-9.802, -9.802, 2.079], [-1.96, -1.96, 2.079], [-5.881, -9.802, 2.079], [-5.881, -5.881, 2.079], [-1.96, -5.881, 2.079], [-9.802, -11.762, 3.465], [-9.802, -7.841, 3.465], [-5.881, -11.762, 3.465], [-5.881, -7.841, 3.465], [-5.881, -3.921, 3.465], [-1.96, -3.921, 3.465], [-3.921, -3.921, 4.852], [-7.841, -11.762, 4.852], [-7.841, -3.921, 4.852], [-3.921, -11.762, 4.852], [-3.921, -7.841, 4.852], [-7.841, -7.841, 4.852], [-3.876, -1.925, 6.215], [-7.81, -9.813, 6.194], [-7.841, -1.975, 6.255], [-3.892, -9.803, 6.25], [-3.967, -5.918, 6.266], [-7.887, -5.862, 6.274], [-5.835, -1.919, 7.583], [-9.725, -9.768, 7.608], [-5.89, -9.801, 7.633], [-1.954, -1.908, 7.683], [-9.864, -5.946, 7.684], [-5.94, -5.942, 7.713], [-2.479, -3.926, 8.937], [-5.4, -3.853, 8.931], [-9.877, -11.722, 8.987], [-6.114, -7.949, 9.073], [-9.638, -7.922, 9.081], [-5.736, -11.689, 9.139], [-3.933, -0.627, 10.418], [-4.092, -9.37, 10.834], [-6.925, -2.894, 10.765], [-8.843, -4.216, 10.871], [-6.372, -5.968, 11.086], [-7.808, -9.527, 11.208], [-1.45, -1.419, 11.549], [-4.111, -3.396, 11.542], [-9.914, -6.665, 11.62], [-6.381, -0.152, 11.736], [-3.88, -0.732, 12.629], [-10.039, -9.239, 12.704], [-4.916, -10.944, 12.771], [-4.453, -5.825, 12.766], [-1.709, -4.06, 12.786], [-6.732, -2.531, 12.798], [-7.369, -7.491, 12.799], [-3.57, -10.072, 13.537], [-6.373, -11.702, 13.531], [-8.698, -8.335, 13.564], [-5.295, -1.659, 13.556], [-5.904, -6.657, 13.58], [-3.073, -5.004, 13.582], [-8.157, -3.265, 13.653], [-6.102, -9.199, 14.355], [-3.361, -7.545, 14.455], [-8.39, -5.792, 14.463], [-5.598, -4.176, 14.472], [-8.899, -10.848, 14.475], [-2.805, -2.444, 14.5], [-7.813, -0.795, 14.554], [-6.425, -11.676, 15.45], [-5.283, -1.633, 15.458], [-8.125, -3.297, 15.495], [-5.873, -6.695, 15.452], [-3.07, -4.997, 15.49], [-8.682, -8.334, 15.495], [-3.607, -10.023, 15.487], [-3.903, -0.779, 16.384], [-6.704, -2.472, 16.41], [-1.675, -4.152, 16.421], [-7.282, -7.51, 16.387], [-4.463, -5.835, 16.4], [-10.064, -9.178, 16.404], [-5.014, -10.851, 16.385], [-4.187, -3.312, 17.348], [-6.994, -4.991, 17.349], [-9.796, -6.668, 17.366], [-7.534, -10.013, 17.333], [-4.75, -8.34, 17.346], [-10.336, -11.698, 17.344], [-1.389, -1.622, 17.346], [-3.901, -0.779, 18.276], [-6.706, -2.468, 18.297], [-1.673, -4.152, 18.318], [-7.272, -7.504, 18.308], [-4.475, -5.833, 18.317], [-10.063, -9.178, 18.325], [-5.021, -10.854, 18.292], [-5.294, -1.624, 19.204], [-8.126, -3.307, 19.234], [-3.076, -5.0, 19.253], [-8.665, -8.342, 19.244], [-5.88, -6.652, 19.238], [-3.602, -10.023, 19.237], [-6.429, -11.703, 19.182]]}, "structure_relaxed_in_r2scan": {"lattice_angstrom": [[-7.841, 0.0, 0.0], [-3.921, -11.762, 0.0], [1.744, -0.332, 38.1]], "species": ["Y", "Y", "Y", "Y", "Y", "Y", "Y", "B", "B", "B", "B", "B", "B", "B", "B", "B", "B", "B", "B", "B", "B", "Y", "Y", "Y", "Y", "Y", "Y", "Y", "Ge", "Ge", "Ge", "Ge", "Ge", "Ge", "Si", "Y", "Si", "Si", "Si", "Si", "Si", "Ge", "Ge", "Ge", "Ge", "Ge", "Ge", "Si", "Si", "Si", "Si", "Si", "Si", "Ge", "Ge", "Ge", "Ge", "Ge", "Ge", "Si", "Si", "Si", "Si", "Si", "Si", "Ge", "Ge", "Ge", "Ge", "Ge", "Ge", "Si", "Si", "Si", "Si", "Si", "Si", "Ge", "Ge", "Ge", "Ge", "Ge", "Ge", "Si", "Si", "Si", "Si", "Si", "Si", "Ge", "Ge", "Ge", "Ge", "Ge", "Ge", "Si", "Si", "Si", "Si", "Si", "Si", "Ge", "Ge", "Ge", "Ge", "Ge", "Ge", "Si", "Si", "Si", "Si", "Si", "Si", "Ge", "Ge", "Ge", "Ge", "Ge", "Ge", "Si", "Si", "Si", "Si", "Si", "Si", "Ge", "Ge", "Ge", "Ge", "Ge", "Ge", "Si", "Y", "Si", "Si", "Y", "Y", "Y", "Y", "Y", "Y", "B", "B", "B", "B", "B", "B", "B", "B", "B", "B", "B", "B", "B", "B", "Y", "Y", "Y", "Y", "Y", "Y", "Y", "B", "B", "B", "B", "B", "B", "B", "B", "B", "B", "B", "B", "B", "B", "Y", "Y", "Y", "Y", "Y", "Y", "Y", "B", "B", "B", "B", "B", "B", "B", "B", "B", "B", "B", "B", "B", "B"], "cartesian_positions_angstrom": [[-1.722, -0.458, -17.917], [-7.347, -3.806, -17.91], [-10.698, -10.491, -17.904], [-4.527, -2.163, -17.903], [-7.887, -8.803, -17.89], [-2.306, -5.489, -17.848], [-5.094, -7.172, -17.818], [-8.171, -11.364, -17.061], [-7.636, -6.29, -16.976], [-7.048, -1.284, -17.025], [-4.838, -4.652, -16.914], [-2.023, -2.945, -16.956], [-5.35, -9.738, -16.953], [-10.378, -8.02, -16.89], [-5.648, -0.435, -16.339], [-6.807, -10.529, -16.274], [-6.272, -5.441, -16.133], [-8.448, -2.125, -16.178], [-8.982, -7.149, -16.125], [-3.462, -3.794, -16.102], [-3.925, -8.886, -16.052], [-9.172, -9.796, -15.036], [-3.261, -1.058, -15.002], [-8.751, -4.453, -14.936], [-4.07, -11.586, -14.983], [-5.986, -2.95, -14.889], [-3.588, -6.386, -14.849], [-6.214, -8.663, -14.599], [-6.36, -5.815, -14.001], [-3.37, -3.684, -13.865], [-8.658, -7.1, -13.828], [-3.561, -8.985, -13.676], [-5.791, -0.485, -13.178], [-5.903, -11.204, -12.903], [-7.107, -4.084, -12.178], [-1.655, -2.276, -12.172], [-4.695, -3.879, -11.875], [-4.79, -7.906, -11.862], [-7.306, -7.935, -11.807], [-3.971, -0.017, -11.706], [-11.606, -11.713, -11.682], [-4.075, -5.887, -10.622], [-7.717, -5.879, -10.571], [-3.983, -9.716, -10.388], [-7.905, -9.788, -10.377], [-3.964, -2.017, -10.344], [-7.619, -1.995, -10.28], [-1.977, -5.871, -9.276], [-5.881, -5.884, -9.018], [-9.856, -9.698, -9.009], [-1.896, -1.989, -9.002], [-5.932, -9.851, -8.99], [-5.793, -1.925, -8.832], [-1.954, -3.99, -7.707], [-9.812, -7.737, -7.681], [-5.894, -7.852, -7.638], [-1.98, -0.025, -7.61], [-9.804, -11.662, -7.59], [-5.857, -3.958, -7.577], [-7.857, -7.823, -6.257], [-7.855, -3.94, -6.251], [-3.922, -7.825, -6.258], [-3.882, -3.936, -6.24], [-3.925, 0.008, -6.217], [-0.013, -0.001, -6.23], [-7.841, -5.881, -4.852], [-7.841, -1.96, -4.852], [-3.921, -5.881, -4.852], [-3.921, -1.96, -4.852], [-7.841, -9.802, -4.852], [-3.921, -9.802, -4.852], [-5.881, -9.802, -3.465], [-5.881, -5.881, -3.465], [-9.802, -9.802, -3.465], [-1.96, -5.881, -3.465], [-1.96, -1.96, -3.465], [-5.881, -1.96, -3.465], [-5.881, -7.841, -2.079], [-5.881, -3.921, -2.079], [-9.802, -7.841, -2.079], [-1.96, -3.921, -2.079], [-5.881, -11.762, -2.079], [-9.802, -11.762, -2.079], [-3.921, -11.762, -0.693], [-3.921, -7.841, -0.693], [-7.841, -11.762, -0.693], [-7.841, -7.841, -0.693], [-7.841, -3.921, -0.693], [-3.921, -3.921, -0.693], [-3.921, -9.802, 0.693], [-3.921, -5.881, 0.693], [-7.841, -9.802, 0.693], [-7.841, -5.881, 0.693], [-7.841, -1.96, 0.693], [-3.921, -1.96, 0.693], [-5.881, -1.96, 2.079], [-9.802, -9.802, 2.079], [-1.96, -1.96, 2.079], [-5.881, -9.802, 2.079], [-5.881, -5.881, 2.079], [-1.96, -5.881, 2.079], [-9.802, -11.762, 3.465], [-9.802, -7.841, 3.465], [-5.881, -11.762, 3.465], [-5.881, -7.841, 3.465], [-5.881, -3.921, 3.465], [-1.96, -3.921, 3.465], [-3.921, -3.921, 4.852], [-7.841, -11.762, 4.852], [-7.841, -3.921, 4.852], [-3.921, -11.762, 4.852], [-3.921, -7.841, 4.852], [-7.841, -7.841, 4.852], [-3.873, -1.932, 6.211], [-7.821, -9.818, 6.164], [-7.839, -1.978, 6.264], [-3.877, -9.791, 6.274], [-3.955, -5.929, 6.268], [-7.868, -5.841, 6.247], [-5.818, -1.913, 7.577], [-9.681, -9.811, 7.627], [-5.916, -9.854, 7.604], [-1.964, -1.9, 7.686], [-9.825, -5.921, 7.653], [-5.941, -5.904, 7.698], [-2.481, -3.932, 8.949], [-5.368, -3.845, 8.958], [-9.906, -11.764, 9.037], [-6.353, -7.955, 8.981], [-9.248, -7.873, 9.006], [-5.817, -11.684, 9.165], [-3.962, -0.684, 10.437], [-4.252, -9.256, 11.088], [-6.887, -2.879, 10.797], [-8.811, -4.204, 10.9], [-6.351, -6.011, 11.123], [-7.902, -9.534, 11.301], [-1.435, -1.368, 11.571], [-4.069, -3.412, 11.567], [-9.93, -6.648, 11.618], [-6.384, -0.097, 11.771], [-3.887, -0.732, 12.666], [-10.058, -9.236, 12.766], [-4.941, -10.921, 12.842], [-4.449, -5.818, 12.769], [-1.705, -4.04, 12.799], [-6.748, -2.478, 12.821], [-7.353, -7.497, 12.84], [-3.593, -10.046, 13.628], [-6.383, -11.702, 13.606], [-8.692, -8.334, 13.616], [-5.295, -1.638, 13.582], [-5.894, -6.66, 13.63], [-3.07, -4.994, 13.609], [-8.167, -3.246, 13.688], [-6.133, -9.191, 14.427], [-3.363, -7.517, 14.477], [-8.399, -5.797, 14.479], [-5.593, -4.158, 14.475], [-8.911, -10.859, 14.519], [-2.81, -2.437, 14.507], [-7.813, -0.802, 14.567], [-6.431, -11.684, 15.481], [-5.295, -1.623, 15.482], [-8.119, -3.302, 15.509], [-5.874, -6.678, 15.457], [-3.066, -4.98, 15.498], [-8.692, -8.332, 15.507], [-3.631, -10.001, 15.501], [-3.913, -0.772, 16.403], [-6.699, -2.467, 16.412], [-1.674, -4.144, 16.434], [-7.283, -7.5, 16.407], [-4.454, -5.816, 16.412], [-10.071, -9.166, 16.425], [-5.032, -10.849, 16.405], [-4.186, -3.307, 17.353], [-6.988, -4.988, 17.335], [-9.791, -6.656, 17.365], [-7.545, -10.01, 17.341], [-4.762, -8.325, 17.355], [-10.356, -11.692, 17.356], [-1.378, -1.623, 17.363], [-3.903, -0.78, 18.284], [-6.702, -2.468, 18.302], [-1.672, -4.152, 18.321], [-7.276, -7.493, 18.312], [-4.466, -5.825, 18.32], [-10.068, -9.166, 18.33], [-5.028, -10.849, 18.306], [-5.297, -1.618, 19.203], [-8.127, -3.311, 19.238], [-3.076, -4.992, 19.247], [-8.66, -8.332, 19.242], [-5.871, -6.654, 19.231], [-3.613, -10.006, 19.244], [-6.434, -11.704, 19.177]]}}], "notes_on_the_results": {"notes": ["at electron barriers under 0.13 eV the Fermi level is inside r²SCAN's own conduction band, whose electrons may hold the barrier up", "in 1 of its 2 cells the two crystals have mixed, so the interface isn't abrupt: the barrier there is that of the mixed layer found, and not of the contact's own crystal and face, and the interface energy includes the heat of that reaction, as far as this thin cell and short search let it go", "the search could add or remove atoms at the chemical potentials given, as if from a reservoir, and the interface energy includes what that gained; had the two crystals been their only source, with pure elements left over, the same cells would give 1.60 J/m², or less if those elements reacted in turn"]}, "run_times": ["structure search with the learned potential PET-MAD, 3 runs (103 to 197 atoms): 756 to 928 s each on 16 vCPUs (AMD EPYC).", "r²SCAN relaxation in our DFT code, 2 runs (103 to 197 atoms): 97 to 267 s each on 16 vCPUs (AMD EPYC).", "r²SCAN single point in our DFT code (103 atoms): 232 s on 16 vCPUs (AMD EPYC).", "r²SCAN single point in our DFT code (197 atoms): 568 s on 16 vCPUs (Intel Xeon)."]}